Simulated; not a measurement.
{"formula": "Rb2NaMg2H7", "space_group": "I4/mmm", "property": "electric field gradients and quadrupole couplings", "method": {"name": "r²SCAN", "program": "dft", "known_error": "In our tests on 74 crystals, 83 quadrupole couplings of various elements lay typically 10% from the measured ones, and within 25% four times in five, though small ones can be far off."}, "notes": ["The gradients are for atoms at rest. Vzz is the tensor's principal value of largest size. A coupling is the size of eQVzz/h, for the isotope's tabulated quadrupole moment Q (Stone, IAEA, INDC(NDS)-0833, 2021). A site's number counts its element's sites in the structure's order.", "Our tests had no ²H.", "The remaining notes are on the crystal's structure and ground state.", "The gap in r²SCAN is typically 20 to 30% too narrow, by our tests."], "structure": {"cell": {"a": 4.02, "c": 21.832}, "sites": [["Rb", "4e", 0, 0, 0.1811], ["Na", "2a", 0, 0, 0], ["Mg", "4e", 0, 0, 0.414], ["H", "2b", 0, 0, 0.5], ["H", "4e", 0, 0, 0.3226], ["H", "8g", 0, 0.5, 0.0849]], "relaxed_in": "r²SCAN", "starting_structure": "a calculated one from the Alexandria database"}, "values": {"sites": {"Rb": {"Vzz_1e21_V_per_m2": 1.66, "asymmetry": 0.0, "isotope": "87Rb", "quadrupole_coupling_size_MHz": 5.35, "highest_NQR_line_MHz": 2.67}, "Na": {"Vzz_1e21_V_per_m2": 0.0}, "Mg": {"Vzz_1e21_V_per_m2": -0.89, "asymmetry": 0.0, "isotope": "25Mg", "quadrupole_coupling_size_MHz": 4.31, "highest_NQR_line_MHz": 1.29}, "H1": {"Vzz_1e21_V_per_m2": 0.83, "asymmetry": 0.0, "isotope": "2H", "quadrupole_coupling_size_MHz": 0.058, "highest_NQR_line_MHz": 0.043}, "H2": {"Vzz_1e21_V_per_m2": 0.21, "asymmetry": 0.0, "isotope": "2H", "quadrupole_coupling_size_MHz": 0.015, "highest_NQR_line_MHz": 0.011}, "H3": {"Vzz_1e21_V_per_m2": 0.51, "asymmetry": 0.02, "isotope": "2H", "quadrupole_coupling_size_MHz": 0.035, "highest_NQR_line_MHz": 0.026}}}, "ground_state": {"method": "r²SCAN", "program": "dft", "energy_above_hull_meV_per_atom": 29, "magnetic_order": "none"}, "notes_on_the_results": {"notes": ["At Na, Vzz is under 0.005 in size, and is counted as zero."]}, "run_times": {"this_property": ["r²SCAN single point with electric field gradients (12 atoms, 243 k-points): 9 s on 4 vCPUs (Intel Xeon)."]}}